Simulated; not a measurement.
{"material": "amorphous SiO₂/largely crystalline HfO₂ with an oxide layer of 75% Be and 25% Ta", "family": "dipole layers between amorphous silica and largely crystalline hafnia", "design": {"dopant": "Be", "codopant": "Ta", "share": 25}, "added_cations_1e14_per_cm2": {"Be": 5.44, "Ta": 1.81}, "method": "Learned potentials made this structure. NEP89 quenched the two films, and PET-MAD relaxed them, and then, with every mass set to 25 u, melted the middle of the stack at 5000 K, held it at 3200 K for 4.5 ps, cooled it to 1400 K in 9 ps and then to 100 K, and relaxed it. r²SCAN at 500 eV (PAW, Γ point, dipole correction) then relaxed it for up to 12 steps, towards 0.12 eV/Å. Atoms tagged 0 stayed where the potentials put them, and those tagged 2 moved as one body. The undoped stacks' and crystalline oxides' values were calculated beforehand in the DFT code, with the same PAW files. A threshold shift is the vacuum step of a blank, which is the same stack with a layer of HfO₂, less this stack's.", "check_against_measurements": "This method missed its check: for six elements, differences between mean shifts were 0.32 V off, where 0.25 was allowed and predicting no change gives 0.44. That supports a large change's direction, and not its size. The other quantities are unchecked. No measured shift was compared for Be.", "limits": "There is no silicon channel, gate metal or fixed charge, and the layer was put at the interface by hand. The potentials have no explicit long-range electrostatics. PET-MAD's energies favour large dipoles more than r²SCAN's do, so it probably exaggerates differences between layers. The slab's free faces can set its gap. The melt's height is fixed by an assumed volume for each oxide, which the added thickness mostly repeats.", "note": "This is one small glass. Its step scatters from glass to glass by 0.6 to 1.2 V, depending on the layer, so only the mean of many is a prediction. A state's shares are as the DFT code divides it among the atoms, and another division would give other shares.", "zero_of_the_shifts": "The blank only adds HfO₂ to HfO₂, which should shift nothing, yet its vacuum step lies 0.26 ± 0.05 V from that of the stack with no layer, for an unknown cause. So the zero of these shifts is unsure by about that much, and those from the blank were mostly more negative than the measured ones.", "threshold_shift_of_all_cells_V": {"mean": 0.172, "standard_error": 0.075, "cells": 128, "mean_from_the_stack_with_no_layer": 0.437}, "r2SCAN": {"vacuum_step_hafnia_less_silica_eV": -1.117, "slab_gap_eV": 3.887, "highest_filled_state_shares": {"Si": 0.03, "O": 0.94, "Hf": 0.01, "Ta": 0.0, "Be": 0.02}, "lowest_empty_state_shares": {"Si": 0.02, "O": 0.35, "Hf": 0.08, "Ta": 0.53, "Be": 0.01}, "threshold_shift_V": -0.678, "largest_force_left_eV_per_angstrom": 0.11, "dopants": {"Be": {"effective_coordination_number": 3.18, "oxygen_bond_angstrom": 1.58, "share_of_its_oxygens_on_Si": 0.22, "share_of_its_oxygens_on_Hf": 0.83}, "Ta": {"effective_coordination_number": 4.25, "oxygen_bond_angstrom": 1.897, "share_of_its_oxygens_on_Si": 0.3, "share_of_its_oxygens_on_Hf": 0.8}}, "Si_O_Si_bridges": 41, "oxygens_on_one_Si": 14, "O_O_bonds": 0}, "structure_from_the_learned_potentials": {"cell_angstrom": [10.5, 10.5, 28.0], "elements": "Si O O Si O O Si O O O O O O O O O O O Si Si O Si O O O O Si Si O O Si O O Si Si O Si O Si Si O O O O Si Si O O O O O O O Si Si O O O Si Si Si O O Si O O O Si O O O Si O O O O Hf O O O O Hf O O O O Hf O O O O O O Hf O Hf O O Hf O O O O Hf Hf Hf Hf Hf O Hf Hf Hf Hf O Hf Hf Hf O Hf O O O O Hf O Hf O O O O O O O O O O Hf O O Hf O Hf O O Ta Be Be O Ta O Be O O Be Be Be O O O O O O O", "tags": "0010011010001101100100001001101110110010011110000110110111001001011101011112112111121122221212222122122211212111212211221112211122121222112221121111111111111111111", "positions_angstrom": [[9.808, 4.388, 6.007], [6.827, 3.411, 7.801], [10.16, 1.976, 15.038], [0.954, 9.727, 6.454], [6.502, 7.398, 5.458], [4.91, 6.699, 9.88], [2.974, 4.469, 9.175], [2.878, 5.903, 8.363], [8.579, 7.574, 9.799], [0.759, 0.532, 5.469], [5.803, 4.938, 6.01], [9.678, 7.114, 7.462], [5.229, 5.733, 12.406], [5.418, 1.664, 12.832], [9.866, 4.404, 7.622], [3.32, 8.438, 9.414], [1.849, 0.811, 13.586], [4.779, 7.23, 7.295], [6.358, 0.833, 6.442], [9.886, 0.208, 10.947], [8.28, 4.0, 5.613], [10.03, 7.358, 5.899], [0.396, 3.266, 5.514], [7.738, 0.859, 7.341], [6.104, 4.51, 10.172], [0.888, 8.255, 5.773], [6.811, 3.658, 6.204], [9.457, 6.549, 10.712], [3.013, 9.916, 11.528], [4.859, 0.7, 7.158], [10.479, 4.314, 9.114], [2.848, 7.325, 11.942], [7.475, 2.834, 11.678], [3.263, 0.778, 7.593], [5.797, 3.333, 9.09], [3.447, 4.749, 10.72], [3.914, 7.117, 8.638], [10.159, 9.804, 7.476], [6.368, 1.637, 11.483], [6.037, 6.415, 6.654], [4.265, 3.652, 8.62], [1.486, 6.327, 16.742], [5.762, 1.982, 9.977], [1.524, 3.774, 9.062], [4.947, 5.4, 10.862], [0.844, 1.93, 6.319], [7.196, 6.24, 7.812], [6.655, 10.052, 5.461], [10.175, 5.834, 5.332], [2.231, 1.897, 11.261], [0.034, 5.806, 9.753], [2.39, 1.992, 6.882], [0.852, 10.32, 10.286], [2.306, 0.491, 10.478], [7.415, 8.677, 5.856], [10.409, 7.238, 11.83], [9.58, 3.485, 10.193], [3.188, 0.788, 9.19], [9.21, 0.554, 7.988], [8.287, 7.394, 8.23], [1.21, 1.92, 12.511], [6.299, 2.237, 5.598], [8.869, 8.301, 5.211], [3.657, 8.469, 11.023], [10.222, 1.77, 7.519], [1.337, 3.213, 13.443], [6.964, 0.182, 11.406], [8.682, 3.863, 11.533], [7.6, 8.695, 7.498], [9.04, 0.536, 9.591], [2.43, 9.941, 7.122], [2.544, 5.534, 15.833], [4.073, 9.623, 14.118], [8.392, 5.485, 11.324], [6.083, 5.426, 19.166], [6.297, 9.073, 22.778], [8.75, 0.584, 15.255], [9.143, 4.178, 16.346], [2.798, 9.075, 22.78], [9.955, 0.131, 19.1], [7.094, 5.896, 16.872], [7.507, 6.859, 18.571], [1.458, 1.046, 16.912], [4.543, 6.67, 20.775], [9.839, 5.301, 18.967], [7.118, 1.938, 15.46], [4.542, 2.672, 22.351], [9.795, 6.634, 22.736], [1.045, 9.394, 20.966], [2.795, 3.82, 22.789], [6.625, 4.747, 14.711], [6.293, 1.379, 22.722], [3.97, 5.358, 16.601], [2.796, 0.01, 21.246], [1.037, 1.424, 20.766], [6.297, 0.01, 21.249], [4.541, 1.419, 20.766], [1.79, 4.052, 15.707], [9.796, 0.014, 21.252], [9.797, 9.077, 22.784], [5.424, 3.061, 17.574], [4.546, 9.392, 20.96], [8.046, 1.423, 20.77], [4.547, 7.926, 22.356], [4.604, 1.262, 18.342], [8.356, 1.53, 18.743], [1.043, 2.672, 22.356], [1.981, 2.022, 15.278], [6.29, 3.821, 22.779], [0.935, 6.566, 18.601], [7.084, 3.711, 16.406], [10.259, 4.076, 14.664], [8.048, 7.926, 22.357], [1.554, 8.786, 13.782], [6.293, 5.26, 21.255], [2.794, 5.261, 21.262], [4.43, 7.71, 13.567], [9.361, 7.73, 18.071], [1.046, 7.928, 22.361], [9.793, 1.381, 22.727], [2.896, 6.375, 14.408], [2.911, 0.345, 19.112], [6.403, 0.54, 19.077], [9.795, 5.264, 21.263], [8.049, 6.672, 20.774], [4.349, 4.625, 18.405], [5.358, 0.125, 16.828], [0.265, 6.023, 14.287], [8.046, 4.146, 20.969], [8.049, 9.395, 20.964], [2.63, 5.5, 19.124], [2.796, 6.633, 22.732], [7.858, 3.352, 18.265], [2.791, 1.379, 22.717], [1.044, 4.147, 20.974], [6.298, 6.63, 22.727], [1.474, 1.799, 18.727], [5.046, 8.43, 11.828], [4.541, 4.143, 20.964], [8.043, 2.674, 22.356], [9.793, 3.823, 22.788], [5.434, 0.782, 14.624], [3.13, 2.896, 18.562], [1.041, 6.675, 20.778], [1.238, 7.129, 13.163], [6.542, 9.961, 17.718], [6.155, 5.6, 13.571], [1.269, 8.568, 18.182], [10.2, 9.338, 17.636], [6.067, 7.061, 14.409], [7.811, 10.054, 12.464], [3.911, 1.849, 15.315], [10.262, 1.512, 11.922], [2.607, 9.955, 13.443], [6.586, 6.134, 15.504], [9.398, 4.001, 18.032], [10.066, 9.607, 15.806], [6.652, 8.483, 18.19], [8.186, 0.145, 17.22], [9.29, 3.915, 13.022], [7.409, 10.272, 14.012], [9.231, 9.703, 11.99], [10.143, 2.644, 18.483]]}, "structure_after_r2SCAN": {"cell_angstrom": [10.5, 10.5, 28.0], "elements": "Si O O Si O O Si O O O O O O O O O O O Si Si O Si O O O O Si Si O O Si O O Si Si O Si O Si Si O O O O Si Si O O O O O O O Si Si O O O Si Si Si O O Si O O O Si O O O Si O O O O Hf O O O O Hf O O O O Hf O O O O O O Hf O Hf O O Hf O O O O Hf Hf Hf Hf Hf O Hf Hf Hf Hf O Hf Hf Hf O Hf O O O O Hf O Hf O O O O O O O O O O Hf O O Hf O Hf O O Ta Be Be O Ta O Be O O Be Be Be O O O O O O O", "tags": "0010011010001101100100001001101110110010011110000110110111001001011101011112112111121122221212222122122211212111212211221112211122121222112221121111111111111111111", "positions_angstrom": [[9.808, 4.388, 6.007], [6.827, 3.411, 7.801], [10.497, 2.22, 14.958], [0.954, 9.727, 6.454], [6.502, 7.398, 5.458], [4.919, 6.744, 9.876], [2.994, 4.481, 9.2], [2.878, 5.903, 8.363], [8.602, 7.619, 9.788], [0.759, 0.532, 5.469], [5.803, 4.938, 6.01], [9.678, 7.114, 7.462], [5.379, 5.841, 12.372], [5.467, 1.874, 12.867], [9.866, 4.404, 7.622], [3.39, 8.503, 9.34], [2.169, 0.995, 13.557], [4.779, 7.23, 7.295], [6.358, 0.833, 6.442], [9.986, 0.27, 10.963], [8.28, 4.0, 5.613], [10.03, 7.358, 5.899], [0.396, 3.266, 5.514], [7.738, 0.859, 7.341], [6.143, 4.581, 10.128], [0.888, 8.255, 5.773], [6.811, 3.658, 6.204], [9.541, 6.649, 10.701], [3.189, 10.013, 11.473], [4.859, 0.7, 7.158], [10.499, 4.352, 9.101], [3.03, 7.423, 11.824], [7.531, 2.988, 11.733], [3.263, 0.778, 7.593], [5.808, 3.374, 9.09], [3.502, 4.787, 10.734], [3.914, 7.117, 8.638], [10.159, 9.804, 7.476], [6.422, 1.79, 11.533], [6.037, 6.415, 6.654], [4.265, 3.652, 8.62], [1.772, 6.54, 16.565], [5.804, 2.063, 10.022], [1.538, 3.798, 9.085], [5.0, 5.451, 10.861], [0.844, 1.93, 6.319], [7.196, 6.24, 7.812], [6.655, 10.052, 5.461], [10.175, 5.834, 5.332], [2.333, 1.978, 11.173], [0.056, 5.846, 9.727], [2.39, 1.992, 6.882], [0.945, 10.344, 10.311], [2.39, 0.539, 10.464], [7.415, 8.677, 5.856], [10.56, 7.399, 11.713], [9.577, 3.539, 10.165], [3.256, 0.814, 9.172], [9.21, 0.554, 7.988], [8.287, 7.394, 8.23], [1.397, 2.031, 12.48], [6.299, 2.237, 5.598], [8.869, 8.301, 5.211], [3.822, 8.572, 10.922], [10.222, 1.77, 7.519], [1.624, 3.369, 13.322], [7.025, 0.338, 11.461], [8.764, 3.972, 11.53], [7.6, 8.695, 7.498], [9.12, 0.571, 9.606], [2.43, 9.941, 7.122], [2.86, 5.761, 15.688], [4.333, 9.77, 14.054], [8.476, 5.608, 11.381], [6.544, 5.923, 18.92], [6.741, 9.61, 22.553], [9.011, 0.889, 15.089], [9.537, 4.508, 16.171], [3.243, 9.613, 22.555], [10.442, 0.655, 18.899], [7.626, 6.36, 16.593], [8.101, 7.269, 18.338], [1.578, 1.219, 16.832], [4.988, 7.207, 20.55], [10.162, 5.855, 18.712], [7.429, 2.301, 15.285], [4.986, 3.21, 22.127], [10.239, 7.171, 22.512], [1.49, 9.932, 20.742], [3.24, 4.358, 22.564], [7.214, 5.117, 14.44], [6.737, 1.917, 22.498], [4.318, 5.677, 16.392], [3.24, 0.547, 21.021], [1.482, 1.962, 20.542], [6.742, 0.548, 21.025], [4.986, 1.957, 20.541], [2.147, 4.261, 15.539], [10.241, 0.551, 21.028], [10.241, 9.615, 22.559], [5.833, 3.508, 17.37], [4.991, 9.93, 20.736], [8.49, 1.961, 20.545], [4.991, 8.464, 22.131], [4.991, 1.689, 17.971], [8.794, 2.0, 18.538], [1.487, 3.209, 22.132], [2.252, 2.218, 15.212], [6.734, 4.358, 22.554], [1.351, 7.111, 18.371], [7.475, 4.108, 16.204], [10.582, 4.3, 14.503], [8.492, 8.464, 22.132], [1.765, 8.996, 13.642], [6.738, 5.798, 21.031], [3.238, 5.799, 21.037], [4.704, 7.851, 13.462], [9.964, 8.342, 18.021], [1.49, 8.466, 22.137], [10.238, 1.919, 22.502], [3.125, 6.599, 14.254], [3.347, 0.836, 18.87], [6.816, 1.035, 18.837], [10.24, 5.801, 21.038], [8.493, 7.21, 20.55], [4.768, 5.088, 18.244], [5.876, 0.356, 16.654], [0.496, 6.237, 14.149], [8.49, 4.684, 20.744], [8.494, 9.932, 20.739], [3.088, 6.018, 18.916], [3.24, 7.17, 22.508], [8.253, 3.803, 18.077], [3.236, 1.916, 22.492], [1.489, 4.685, 20.75], [6.743, 7.168, 22.502], [1.853, 2.265, 18.555], [5.227, 8.561, 11.695], [4.985, 4.681, 20.739], [8.488, 3.212, 22.132], [10.237, 4.36, 22.564], [5.689, 0.92, 14.633], [3.483, 3.362, 18.275], [1.486, 7.212, 20.554], [1.444, 7.346, 13.023], [7.056, 10.362, 17.622], [6.547, 5.879, 13.333], [1.876, 9.002, 17.766], [10.83, 9.923, 17.369], [6.466, 7.358, 14.118], [7.884, 10.182, 12.479], [4.152, 1.904, 15.636], [10.432, 1.54, 11.975], [2.878, 10.108, 13.391], [7.211, 6.529, 15.185], [9.78, 4.476, 17.848], [10.349, 9.917, 15.569], [7.241, 8.907, 18.068], [8.636, 0.602, 17.051], [9.563, 3.979, 12.908], [7.534, 10.47, 14.019], [9.29, 9.791, 12.006], [10.578, 3.181, 18.321]]}, "run_times": ["melt and quench of 2 cells with the learned potential PET-MAD, 64 runs (163 atoms): 3,108 to 7,064 s each on 4 vCPUs (AMD EPYC).", "r²SCAN relaxation, 128 runs (163 atoms): 104 to 1,560 s each on 16 vCPUs (AMD EPYC, Intel Xeon).", "HSE06 single point, 4 runs (163 atoms): 369 to 661 s each on 16 vCPUs (AMD EPYC, Intel Xeon)."]}